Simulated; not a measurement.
{"formula": "CuAgAu", "space_group": "C2/m", "property": "relaxed structure and formation energy", "method": {"name": "r²SCAN", "program": "dft", "known_error": "On alloys and other crystals with few anions or none in our tests, it missed measured formation enthalpies by 0.05 eV per atom and volumes by 1.5% on average. Its competing phases and elements may have used any of our builds. Put on one zero, their energies agreed within 0.13 meV per atom in nine of ten, but about one magnetic run in fifty ended in another state."}, "notes": ["A learned potential took the relaxation's first steps, and DFT finished it. No distortion of lower symmetry was looked for, except any that an order of spins or orbitals brings, so the crystal may be unstable against one.", "The values with spin–orbit coupling rest on a further run, with no atom moved. All the others leave it out.", "The hull is built from a list of measured and predicted phases of these elements, in the same method. Most of those were relaxed by a learned potential and then loosely by DFT, which in a few left the potential's cell as it was.", "In our tests the cohesive energies of 22 transition metals missed by 0.4 eV per atom on average, and a compound carries its elements' errors in proportion.", "The states at the Fermi level are averaged over about 0.1 eV.", "The formation energy is relative to fcc Cu, fcc Ag and fcc Au.", "Our list of phases has no other structure of this formula, so none was compared."], "values": {"formation_energy_eV_per_atom": -0.028, "energy_above_hull_meV_per_atom": 30, "cohesive_energy_eV_per_atom": 3.42, "band_gap_eV": 0.0, "states_at_fermi_level_per_eV_per_atom": 0.25, "unenhanced_sommerfeld_coefficient_mJ_per_K2_per_mol_of_atoms": 0.59, "density_g_per_cm3": 13.21, "volume_Å3_per_atom": 15.43, "magnetic_order": "none", "formation_energy_with_spin_orbit_eV_per_atom": -0.034, "band_gap_with_spin_orbit_eV": 0.0, "states_at_fermi_level_with_spin_orbit_per_eV_per_atom": 0.26, "dimensions_of_bonding": 3, "is_polar": false, "nearest_neighbours_Å": {"Cu–Cu": 2.55, "Cu–Au": 2.66, "Cu–Ag": 2.73}, "neighbours": {"Cu": "4 Cu (2 at 2.55 and 2 at 2.83 Å), 5 Au (2 at 2.66, 2 at 2.70 and 1 at 2.74 Å) and 2 Ag at 2.73 Å", "Ag": "2 Cu at 2.73 Å, 5 Ag (1 at 2.81, 2 at 2.83 and 2 at 2.87 Å) and 5 Au (1 at 2.86, 2 at 2.91 and 2 at 2.98 Å) [cuboctahedron]", "Au": "5 Cu (2 at 2.66, 2 at 2.70 and 1 at 2.74 Å), 2 Au at 2.83 Å and 5 Ag (1 at 2.86, 2 at 2.91 and 2 at 2.98 Å)"}, "lowest_mixture_of_other_formulas": [{"formula": "Ag4Au3", "space_group": "Immm", "share_of_atoms": 0.467, "formation_energy_eV_per_atom": -0.074, "structure_is_from": "Alexandria"}, {"formula": "Cu3Au", "space_group": "Pm-3m", "share_of_atoms": 0.444, "formation_energy_eV_per_atom": -0.041, "structure_is_from": "the Materials Project"}, {"formula": "Ag3Au", "space_group": "Pm-3m", "share_of_atoms": 0.089, "formation_energy_eV_per_atom": -0.059, "structure_is_from": "the Materials Project"}], "energy_above_that_mixture_meV_per_atom": 30}, "structure": {"cell": {"a": 9.357, "b": 2.829, "c": 7.645, "beta": 113.81}, "sites": [["Cu", "4i", 0.1827, 0, 0.0831], ["Ag", "4i", 0.1642, 0, 0.5892], ["Au", "4i", 0.4975, 0, 0.7821]], "relaxed_in": "r²SCAN", "before_relaxation": {"source": "a calculated one from the Alexandria database", "space_group": "C2/m", "cell": {"a": 9.512, "b": 2.926, "c": 7.528, "beta": 113.2}, "sites": [["Cu", "4i", 0.1833, 0, 0.0831], ["Ag", "4i", 0.1639, 0, 0.5893], ["Au", "4i", 0.4971, 0, 0.7829]]}}, "notes_on_the_results": {"notes": ["No lower state came from starting with parallel spins."]}, "run_times": {"relaxation_and_ground_state": ["The learned potential PET-MAD, first guess at the structure, which DFT may not use (6 atoms): 13 s on 4 vCPUs (AMD EPYC).", "r²SCAN single point, 5 runs (6 atoms): from 10 s (120 k-points, spin-polarised) to 35 s (972 k-points) on 4 vCPUs (AMD EPYC), summing to 96 s.", "r²SCAN relaxation, 2 runs (6 atoms): 11 s (432 k-points, 6 steps) and 17 s (972 k-points, 5 steps) on 16 vCPUs (AMD EPYC).", "r²SCAN single point with band energies (6 atoms, 576 k-points, bands at 614 k-points): 11 s on 16 vCPUs (AMD EPYC).", "r²SCAN single point with density of states (6 atoms, 225 k-points, 1,800-point k-mesh for the density of states): 10 s on 16 vCPUs (AMD EPYC).", "r²SCAN+SOC single point with density of states (6 atoms, 225 k-points, 1,800-point k-mesh for the density of states): 34 s on 16 vCPUs (AMD EPYC).", "Together these used 29 vCPU-minutes."]}}